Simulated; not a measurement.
{"formula": "Sr4GeSb", "space_group": "C2/c", "property": "a calculation that gave no result", "of": {"calculation": "the spins' linear response", "settings": {"transition": "Curie", "functional": "r2SCAN"}}, "method": {"name": "the spins' linear response, for the crystal as relaxed in r²SCAN", "program": "dft"}, "caution": "The crystal's structure or ground state is in some doubt; see the notes after the results.", "structure": {"cell": {"a": 10.237, "b": 14.603, "c": 7.328, "beta": 123.26}, "sites": [["Sr", "8f", 0.1182, 0.1763, 0.0967], ["Sr", "8f", 0.2065, 0.4398, 0.2771], ["Ge", "4e", 0, 0.9985, 0.25], ["Sb", "4e", 0, 0.6356, 0.25]], "relaxed_in": "r²SCAN", "starting_structure": "a calculated one from the Alexandria database"}, "ground_state": {"method": "r²SCAN", "program": "dft", "energy_above_hull_meV_per_atom": 88, "magnetic_order": "ferromagnetic", "kind_of_order_is_decided_in_this_method": false}, "notes_on_the_results": {"notes": ["The calculation in r²SCAN gave no ordering temperature. The response couldn't be completed, as happens where a moment dies on the finer mesh or the state is unstable, so there are no values.", "The remaining notes are on the crystal's structure and ground state.", "The magnetic order is undecided, since no order with opposed spins was tried. DFT often gives a metal weak moments that the real one lacks, so this one's may not be real.", "Spin–orbit coupling takes the ground state's density of states at the Fermi level from 0.24 to 0.19 per eV per atom."]}, "run_times": {"this_calculation": ["r²SCAN single point (12 atoms, 36 k-points, spin-polarised, light settings): 25 s on 4 vCPUs (AMD EPYC).", "r²SCAN single point with exchange couplings, stopped by an error (12 atoms, 245 k-points, spin-polarised): 3.1 min on 16 vCPUs (AMD EPYC).", "Together these used 52 vCPU-minutes."]}}